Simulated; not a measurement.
{"formula": "CoMn2Ti3(PO4)6", "space_group": "P1", "property": "relaxed structure and formation energy", "method": {"name": "r²SCAN+U (U = 2.3 eV on Co, 1.7 eV on Mn and 1.4 eV on Ti)", "program": "dft", "known_error": "On oxides and halides with a U in our tests, it missed measured formation enthalpies by 0.03 eV per atom and volumes by 1% on average. Its competing phases and elements may have used any of our builds. Put on one zero, their energies agreed within 0.13 meV per atom in nine of ten, but about one magnetic run in fifty ended in another state."}, "notes": ["A learned potential took the relaxation's first steps, and DFT finished it. No distortion of lower symmetry was looked for, except any that an order of spins or orbitals brings, so the crystal may be unstable against one.", "The hull is built from a list of measured and predicted phases of these elements, in the same method. Most of those were relaxed by a learned potential and then loosely by DFT, which in a few left the potential's cell as it was.", "The energies of the metals with a U, and of O₂, F₂ and Cl₂, each have a shift that is fitted to measured formation enthalpies.", "A label such as Mn1 counts that element's sites, in the structure's order.", "The formation energy is relative to Co's fitted energy, Mn's fitted energy, Ti's fitted energy, black P (measured enthalpies usually start from red P or else from white P, which lies higher) and O₂'s fitted energy.", "In our tests on oxides, the gap in r²SCAN with a U missed measured ones by 0.5 eV on average, and was about as often too wide as too narrow.", "r²SCAN+U can choose the wrong magnetic order, or give one to a crystal that really has none.", "With a U, an order of the d orbitals can distort a crystal far more than it really does."], "caution": "Some of these results are doubtful; see the notes after them.", "values": {"formation_energy_eV_per_atom": -2.64, "energy_above_hull_meV_per_atom": 15, "band_gap_eV": 1.76, "gap_is_direct": false, "least_direct_gap_eV": 1.79, "density_g_per_cm3": 3.29, "volume_Å3_per_atom": 12.37, "magnetic_order": "ferromagnetic", "kind_of_order_is_decided_in_this_method": false, "net_moment_μB_per_formula_unit": 13.0, "dimensions_of_bonding": 3, "is_polar": true, "nearest_neighbours_Å": {"P–O": 1.48, "Ti–O": 1.86, "Co–O": 1.99, "Mn–O": 2.16}, "neighbours": {"Co": "6 O at 1.99 to 2.14 Å [CoO₆ octahedron, angles 80 to 100°]", "Mn1": "6 O at 2.22 to 2.28 Å", "Mn2": "6 O at 2.16 to 2.27 Å", "Ti1 and Ti3": "6 O at 1.87 to 2.08 Å [TiO₆ octahedron, uneven bonds, angles 77 to 97°]", "Ti2": "6 O (3 at 1.86 and 3 at 2.01 Å) [TiO₆ octahedron, angles 81 to 96°]", "P1, P2, P3, P4, P5 and P6": "4 O at 1.48 to 1.56 Å", "O1, O5 and O20": "1 P at 1.48 to 1.49 Å and 1 Co at 1.99 to 2.01 Å (P–O–Co 149 to 150°)", "O2, O6, O7, O10, O11, O14, O15, O19 and O23": "1 P at 1.55 to 1.56 Å, 1 Ti at 2.01 to 2.08 Å and 1 Mn at 2.22 to 2.28 Å", "O3, O18 and O22": "1 P at 1.51 Å, 1 Co at 2.13 to 2.14 Å and 1 Mn at 2.16 to 2.17 Å", "O4, O8, O9, O12, O13, O16, O17, O21 and O24": "1 P at 1.53 to 1.56 Å and 1 Ti at 1.86 to 1.89 Å (P–O–Ti 155 to 156°)"}, "shortest_distances_of_other_pairs_Å": {"Co–Mn": 2.9, "Mn–Ti": 3.04}, "lowest_mixture_of_other_formulas": [{"formula": "MnTi4(PO4)6", "space_group": "R-3", "share_of_atoms": 0.608, "formation_energy_eV_per_atom": -2.8, "structure_is_from": "the Materials Project"}, {"formula": "Mn2P2O7", "space_group": "C2/m", "share_of_atoms": 0.153, "formation_energy_eV_per_atom": -2.459}, {"formula": "Co2Mn(PO4)2", "space_group": "P2_1/c", "share_of_atoms": 0.135, "formation_energy_eV_per_atom": -2.178, "structure_is_by_analogy": true}, {"formula": "CoTi2O2(PO4)2", "space_group": "P2_1/c", "share_of_atoms": 0.104, "formation_energy_eV_per_atom": -2.717, "structure_is_from": "the Materials Project"}], "energy_above_that_mixture_meV_per_atom": 15}, "structure": {"cell": {"a": 8.558, "b": 8.567, "c": 8.568, "alpha": 60.12, "beta": 60.09, "gamma": 60.16}, "sites": [["Co", "1a", 0, 0, 0], ["Mn", "1a", 0.3574, 0.3594, 0.3607], ["Mn", "1a", 0.8583, 0.8627, 0.8634], ["Ti", "1a", 0.2085, 0.2116, 0.2126], ["Ti", "1a", 0.5018, 0.5045, 0.5061], ["Ti", "1a", 0.712, 0.7155, 0.7156], ["P", "1a", 0.1021, 0.4021, 0.8142], ["P", "1a", 0.3155, 0.9027, 0.6051], ["P", "1a", 0.3983, 0.8123, 0.1072], ["P", "1a", 0.602, 0.3188, 0.9036], ["P", "1a", 0.8094, 0.1062, 0.402], ["P", "1a", 0.9005, 0.6043, 0.3196], ["O", "1a", 0.0515, 0.247, 0.8384], ["O", "1a", 0.096, 0.4428, 0.3018], ["O", "1a", 0.127, 0.901, 0.7656], ["O", "1a", 0.1633, 0.3555, 0.9799], ["O", "1a", 0.243, 0.8351, 0.0578], ["O", "1a", 0.2646, 0.4378, 0.619], ["O", "1a", 0.2977, 0.0982, 0.4438], ["O", "1a", 0.3513, 0.9787, 0.1678], ["O", "1a", 0.377, 0.7486, 0.5244], ["O", "1a", 0.4352, 0.6173, 0.2691], ["O", "1a", 0.4407, 0.2998, 0.0994], ["O", "1a", 0.4779, 0.861, 0.6662], ["O", "1a", 0.5207, 0.3803, 0.7498], ["O", "1a", 0.5918, 0.807, 0.9407], ["O", "1a", 0.6139, 0.2679, 0.4396], ["O", "1a", 0.6621, 0.4818, 0.8619], ["O", "1a", 0.7459, 0.5239, 0.3809], ["O", "1a", 0.7632, 0.1313, 0.9008], ["O", "1a", 0.8031, 0.9401, 0.5958], ["O", "1a", 0.8335, 0.0578, 0.2458], ["O", "1a", 0.8583, 0.6654, 0.482], ["O", "1a", 0.8995, 0.7647, 0.1312], ["O", "1a", 0.9366, 0.596, 0.8075], ["O", "1a", 0.9753, 0.1671, 0.3563]], "relaxed_in": "r²SCAN+U (U = 2.3 eV on Co, 1.7 eV on Mn and 1.4 eV on Ti)", "before_relaxation": {"source": "a calculated one from the Materials Project", "space_group": "R3", "cell": {"a": 8.662, "c": 21.198}, "sites": [["Co", "3a", 0, 0, 0], ["Mn", "3a", 0, 0, 0.1404], ["Mn", "3a", 0, 0, 0.6438], ["Ti", "3a", 0, 0, 0.2882], ["Ti", "3a", 0, 0, 0.4985], ["Ti", "3a", 0, 0, 0.7911], ["P", "9b", 0.0002, 0.2928, 0.8956], ["P", "9b", 0.0004, 0.7076, 0.3943], ["O", "9b", 0.0027, 0.1905, 0.835], ["O", "9b", 0.0035, 0.8129, 0.3347], ["O", "9b", 0.0047, 0.8151, 0.4531], ["O", "9b", 0.0172, 0.1827, 0.5628], ["O", "9b", 0.0229, 0.8327, 0.0676], ["O", "9b", 0.1366, 0.465, 0.6219], ["O", "9b", 0.1689, 0.4823, 0.8894], ["O", "9b", 0.1718, 0.6914, 0.3899]]}}, "notes_on_the_results": {"notes": ["Another state ties with parallel spins, which are shown by convention.", "The crystal's structure is within 0.1 Å of space group R3.", "The crystal's relaxation began in space group R3 with 36 atoms in the primitive cell, and didn't keep that symmetry.", "Through its 6 O, Co shares a face with 1 Mn, and corners with 6 P. Through its 6 O, Mn1 shares faces with 2 Ti, and corners with 6 P. Through its 6 O, Mn2 shares faces with 1 Co and 1 Ti, and corners with 6 P. Through its 6 O, each Ti shares a face with 1 Mn, and corners with 6 P. Through its 4 O, each P shares corners with 1 Co, 2 Mn and 3 Ti.", "No other structure of this formula was found to lie lower.", "The magnetic order is undecided, since the lowest states are too close to rank with confidence.", "Occupations of the d shells' natural orbitals, out of 1 for each spin, with U = 2.3 eV on Co and 1.7 eV on Mn and 1.4 eV on Ti: Co, majority 1.00 × 3, 0.99 × 2 and minority 0.99 × 2, 0.10, 0.09, 0.04; Mn2, majority 1.00 × 2, 0.99 × 3 and minority 0.07 × 2, 0.02 × 3; Mn1, majority 1.00 × 2, 0.99 × 3 and minority 0.07 × 2, 0.02 × 3; Ti3, 0.27 × 2, 0.18, 0.17, 0.14 in both spins. Other sites are left out.", "The electrons with a U may settle in several states, and this is the lowest that a search found in this cell. The orbitals with a U have less symmetry than the starting structure, and the atoms were free to follow.", "The band gap is indirect, from a point near k = (0.73, 0.4, 0.33) to Γ. Both edges of the gap belong to the minority spin. The least direct gap within one spin lies at the zone-boundary point k = (0.5, 0, 0). Here k is in the reciprocal axes of the conventional cell."]}, "run_times": {"relaxation_and_ground_state": ["The learned potential PET-OMat, first guess at the structure, which DFT may not use (36 atoms): 18 s on 4 vCPUs (Intel Xeon).", "r²SCAN+U single point (36 atoms, 3×3×3 k-mesh, spin-polarised): 46 s on 16 vCPUs (AMD EPYC).", "r²SCAN+U search for the lowest filling of the orbitals, 3 runs (36 atoms, spin-polarised, light settings): from 86 s (8 k-points) to 16 min (9 k-points) on 4 vCPUs (AMD EPYC), summing to 28 min.", "r²SCAN+U single point, 44 runs (spin-polarised): from 19 s (36 atoms, 3×3×3 k-mesh, light settings) to 65 s (72 atoms, 12 k-points, light settings) on 16 vCPUs, summing to 28 min.", "r²SCAN+U relaxation, 7 runs (spin-polarised): from 69 s (36 atoms, 3×3×3 k-mesh, 6 steps) to 4.8 min (72 atoms, 60 k-points, 2 steps) on 16 vCPUs (AMD EPYC), summing to 16 min.", "r²SCAN+U single point with band energies, 2 runs (36 atoms, 120 k-points, spin-polarised): 2.8 min (bands at 121 k-points) and 2.8 min (bands at 52 k-points) on 16 vCPUs (AMD EPYC).", "Together these used 15 vCPU-hours."]}}